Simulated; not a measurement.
{"formula": "Rb3Na3MnBr8", "space_group": "R-3m", "property": "magnetic ordering temperature, exchange couplings and magnons", "method": {"name": "r²SCAN+U+rVV10 (U = 1.7 eV on Mn) fit to collinear orders' energies, with a classical Monte Carlo", "program": "The DFT code and UppASD 6.0.2", "known_error": "On oxides and fluorides with a U it was mostly too low, and came within a quarter of the measured ordering temperature for 7 of 9 in our first test but only 1 of 11 in a second, where it gave 0.1 to 2 times the measured one, and it was far too high for a ferromagnetic iodide."}, "notes": ["These values belong to the calculated collinear order, which may well not be the real one, and another order would have others.", "The couplings are from the energies of collinear orders, with the relaxed crystal held. 6 runs were made, in cells of up to 30 atoms. The k-meshes have 12 to 16 points.", "The model leaves out anisotropy, which can hold a collinear order against a small gain.", "The Curie–Weiss temperature is much rougher than an ordering temperature, and can have the wrong sign where couplings compete.", "A coupling's neighbours are the number of such pairs that an atom of its first site has, on average.", "With the same couplings, quantum spins S would have mean-field and Curie–Weiss temperatures (S + 1)/S times as large as these classical ones.", "With a U the couplings and magnons may still be too strong. Classical spins order too low, which can hide that in the temperature.", "The remaining notes are on the crystal's structure and ground state.", "In our tests on five chlorides and bromides, the gap in r²SCAN with a U was up to 1.5 eV too narrow.", "r²SCAN+U+rVV10 can choose the wrong magnetic order, or give one to a crystal that really has none."], "caution": "Some of these results are doubtful; see the notes after them.", "values": {"curie_temperature_K": null, "mean_field_temperature_K": null, "curie_weiss_temperature_K": -1.7, "model_keeps_the_order": false, "magnon_bandwidth_meV": null, "mean_spins_with_what_they_induce_μB": {"Mn": 5.0}, "chief_couplings": [{"pair": "Mn–Mn", "distance_Å": 8.57, "neighbours": 6, "J_meV": -0.06}, {"pair": "Mn–Mn", "distance_Å": 9.23, "neighbours": 6, "J_meV": -0.01}]}, "structure": {"cell": {"a": 8.565, "c": 23.365}, "sites": [["Rb", "9d", 0.5, 0, 0.5], ["Na", "9e", 0.5, 0, 0], ["Mn", "3a", 0, 0, 0], ["Br", "6c", 0, 0, 0.2636], ["Br", "18h", 0.1537, 0.8463, 0.0651]], "relaxed_in": "r²SCAN+U+rVV10 (U = 1.7 eV on Mn)", "starting_structure": "a calculated one from the Alexandria database"}, "ground_state": {"method": "r²SCAN+U+rVV10", "program": "dft", "energy_above_hull_meV_per_atom": 43, "magnetic_order": "ferromagnetic", "kind_of_order_is_decided_in_this_method": false}, "notes_on_the_results": {"notes": ["They are fitted to E = −Σ J e·e over pairs of unit vectors, so a positive J favours parallel spins. There are 2 couplings, out to 9.2 Å, which take in those of longer bonds. The fit misses the energies by 0.00 meV per spin, where those energies span 0.29 meV per spin. One of the orders lies 0.29 meV per spin below the calculated order.", "All of one atom's couplings add up to: Mn −0.43 meV.", "Cooled in UppASD, the model ends in a spiral or canted state, 0.31 meV per spin below this order. In that state the Mn–Mn pairs at 8.57 Å that are parallel in this order have a mean cosine of −0.49, and the Mn–Mn pairs at 9.23 Å that are parallel in this order have a mean cosine of −0.06.", "In a classical Monte Carlo (UppASD) the cooled state orders at 0.24 K, against 0.70 K in mean field. Since that state isn't the collinear order that was calculated, neither of its temperatures is given as a value. Many other orders have almost the same energy, and the order in which the simulated sample began may only be frozen in, so the Monte Carlo's figure is an upper bound.", "The remaining notes are on the crystal's structure and ground state.", "The magnetic order is undecided, since the lowest states are too close to rank with confidence. The spins lie 8.6 Å or more apart and hardly couple, so they would be paramagnetic at all but the lowest temperatures.", "The gap depends on the order: in r²SCAN+U+rVV10 and on the same k-points, another state, with opposed spins and no net moment, has a gap that is 0.14 eV wider."]}, "run_times": {"this_property": ["r²SCAN+U+rVV10 single point, 6 runs (30 atoms, spin-polarised): from 8 s (16 k-points) to 27 s (15 k-points) on 16 vCPUs, summing to 1.7 min.", "UppASD, classical Heisenberg Monte Carlo temperature scan with the model's ground state (1 spin and 6 couplings per cell, supercells of some thousands of spins): 26 s on 16 vCPUs (AMD EPYC).", "Together these used 34 vCPU-minutes."]}}